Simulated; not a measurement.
{"formula": "Ca3Pm2UN6", "space_group": "C2/m", "property": "refractive index and optical absorption", "method": {"name": "r²SCAN by independent particles, moved to HSE06's gap, without excitons, local fields, phonons or spin–orbit coupling", "program": "our DFT code", "known_error": "We have no test with 4f electrons held in the core, and in our tests on 54 other crystals with direct gaps over 1.2 eV, it missed the refractive index measured below the gap by 3% on average."}, "notes": ["The onsets share the error of HSE06's gap. In our three tests on gaps that end in an empty f level, HSE06 without spin–orbit coupling lay 0 to 1.1 eV above the measured optical gap.", "Coordinates of k are in the reciprocal axes of the conventional cell.", "The remaining notes are on the crystal's structure and ground state.", "Pm is calculated as trivalent, with its 4f electrons held in the core, so their moment and levels are left out. Its PAW file is pslibrary's, regenerated with an added f projector that was set by agreement with VASP.", "In our tests against measurement, r²SCAN bound U₂N₃ too strongly, by 0.12 to 0.15 eV per atom, though it had UN's formation energy right.", "The gap in r²SCAN is typically 20 to 30% too narrow, by our tests.", "With spin–orbit coupling a gap in r²SCAN is usually too narrow, so it needn't be nearer the real one than the gap without.", "The ground state's values with spin–orbit coupling are our DFT code's without it, plus the changes that VASP finds in r²SCAN, since our DFT code can't add it with our PAW files that hold 4f electrons in the core."], "caution": "Some of these results are doubtful; see the notes after them.", "values": {"refractive_index_at_long_wavelengths": 2.57, "electronic_permittivity": 6.6, "refractive_index_at_589_nm": 2.8, "refractive_index_at_589_nm_by_polarisation": {"perpendicular to the ab plane": 2.68, "along a": 2.85, "along b": 2.86}, "birefringence_at_long_wavelengths": 0.131, "birefringence_at_589_nm": 0.18, "abbe_number": null, "onset_of_direct_absorption_at_1_per_μm_eV": 2.59, "onset_above_band_gap_eV": 0.12, "onset_of_direct_absorption_at_10_per_μm_eV": 2.94, "direct_absorption_at_589_nm_per_μm": 0, "efficiency_of_an_ideal_solar_cell_0.5_μm_thick_by_direct_absorption_percent": 10.3}, "structure": {"cell": {"a": 6.137, "b": 10.635, "c": 6.073, "beta": 109.79}, "sites": [["Ca", "2a", 0, 0, 0], ["Ca", "4g", 0, 0.3367, 0], ["Pm", "4h", 0, 0.1671, 0.5], ["U", "2d", 0, 0.5, 0.5], ["N", "4i", 0.2734, 0, 0.7172], ["N", "8j", 0.2253, 0.3493, 0.7244]], "relaxed_in": "r²SCAN", "starting_structure": "a calculated one from the Alexandria database"}, "ground_state": {"method": "r²SCAN", "program": "our DFT code", "energy_above_hull_meV_per_atom": 1, "magnetic_order_without_4f_moments": "none"}, "notes_on_the_results": {"notes": ["Every transition is moved up by 0.95 eV, which makes the least direct gap 2.56 eV, as in HSE06. The band gap in HSE06 is 2.47 eV, and without phonons nothing is absorbed between the two.", "The transition across r²SCAN's least direct gap, at the zone-boundary point k = (0, 1, 0.5), is weak: its Kane energy 2|p|²/m is 0.05 eV, as a mean over polarisations. The first transition at that point whose mean Kane energy is 1 eV or more lies 2.94 eV higher.", "The polarisations' onsets lie close together: their spread, from where one reaches 1 per μm to where all do, is 0.06 eV.", "Up to 10 eV, the mean ε₂, smoothed by 0.1 eV, has peaks of 7.2 at 3.5 eV, 6.4 at 4.5 eV and 7.7 at 9.5 eV.", "The mean index rises by 0.3102 from 656 to 486 nm, for an Abbe number of 5.8, which doesn't count, since the crystal absorbs at or near those wavelengths.", "Sunlight (AM1.5G) offers 6.5 mA/cm² above the band gap of 2.47 eV, of which a film 500 nm thick on a mirror, with no reflection at its front, absorbs 5.2 by direct transitions. With only the radiative loss of a perfect absorber with that gap, a film's efficiency would be 10.3%.", "With an empty 5f shell, the real absorption can begin far under HSE06's gap. UO₃'s begins about 1 eV under it (Wei et al., Chem. Sci. 16, 6744, 2025), and uranyl salts absorb from 2.5 eV (Skrodzki et al., Sci. Rep. 8, 11629, 2018), though our HSE06 gives UO₂F₂ a gap of 5.0 eV. If p, d or f levels of uranium form a band edge, spin–orbit coupling mixes them, which can brighten a weak or forbidden transition, though not one that parity forbids. The 4f electrons of Pm are held in the core, so every transition from or to them is missing, and the real crystal can absorb light below these onsets. r²SCAN misplaces the f levels of uranium, so the transitions from or to them are unreliable.", "Spin–orbit coupling, which is left out, narrows the least direct gap by an estimated 0.08 eV, and may move the onsets by as much.", "The remaining notes are on the crystal's structure and ground state.", "The ground state's band edges weren't searched for again with spin–orbit coupling, so its gap with that may be too wide."]}, "run_times": {"this_property": ["Our DFT code, HSE06 single point with band energies (12 atoms, 60 k-points, bands at 7 k-points): 2.6 min on 16 vCPUs (Intel Xeon).", "Our DFT code, r²SCAN single point with independent-particle optics (12 atoms, 96 k-points, 24-point k-mesh for the optics, 125 bands, k·p interpolation between the k-points): 2.7 min on 4 vCPUs (Intel Xeon).", "Our DFT code, r²SCAN single point with independent-particle optics (12 atoms, 96 k-points, 1 k-point for the optics, 56 empty bands): 55 s on 4 vCPUs (Intel Xeon).", "Together these used 56 vCPU-minutes."]}}